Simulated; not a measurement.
{"formula": "NH4GaBP2O8(OH)", "space_group": "P2_1/c", "property": "effective masses", "method": {"name": "r²SCAN without spin–orbit coupling or phonons, as the bare bands' conductivity masses, averaged over each edge's carriers at 300 K", "program": "The DFT code and BoltzTraP2 26.3.1", "known_error": "We have no test on bands as narrow as its holes', whose masses depend strongly on the functional, and whose real carriers often hop as small polarons, while in our tests the electrons' masses of 12 semiconductors were 8% off HSE06's."}, "notes": ["A carrier's mass is the harmonic mean over directions.", "The distance to the next band is the least at one k-point, among the states within 0.1 eV of the edge.", "Values are capped at 50 mₑ. A heavier mass is only rough, and the interpolation's noise can make it far too light.", "The remaining notes are on the crystal's structure and ground state.", "The gap in r²SCAN is typically 20 to 30% too narrow, by our tests."], "values": {"electron_mass_mₑ": 0.53, "electron_masses_by_direction_mₑ": {"at 6° from the normal to the ab plane": 0.48, "at 6° from a": 0.53, "along b": 0.6}, "electron_density_of_states_mass_mₑ": 0.53, "effective_density_of_conduction_states_at_300_K_per_cm3": 9.6e+18, "conduction_bottom_at": "Γ", "distance_to_the_next_conduction_band_eV": 1.41, "hole_mass_mₑ": 4.2, "hole_masses_by_direction_mₑ": {"along c": 1.4, "normal to the bc plane": "over 50", "along b": "over 50"}, "hole_density_of_states_mass_mₑ": 12, "effective_density_of_valence_states_at_300_K_per_cm3": 1e+21, "valence_top_at": "Γ", "distance_to_the_next_valence_band_eV": 0.0}, "structure": {"cell": {"a": 9.398, "b": 8.274, "c": 9.619, "beta": 103.88}, "sites": [["N", "4e", 0.1747, 0.0967, 0.0651], ["H", "4e", 0.1043, 0.1875, 0.0201], ["H", "4e", 0.1421, 0.0512, 0.153], ["H", "4e", 0.175, 0.0057, -0.0076], ["H", "4e", 0.2777, 0.1426, 0.1017], ["H", "4e", 0.3928, 0.074, 0.5], ["Ga", "4e", 0.2082, 0.6544, 0.9345], ["B", "4e", 0.3318, 0.0617, 0.6933], ["P", "4e", 0.074, 0.5599, 0.2048], ["P", "4e", 0.4174, 0.7403, 0.7247], ["O", "4e", 0.0767, 0.5137, 0.8036], ["O", "4e", 0.0804, 0.661, 0.0736], ["O", "4e", 0.1124, 0.6545, 0.3457], ["O", "4e", 0.1866, 0.083, 0.7201], ["O", "4e", 0.3083, 0.0468, 0.5356], ["O", "4e", 0.3504, 0.6289, 0.817], ["O", "4e", 0.3535, 0.7157, 0.566], ["O", "4e", 0.4076, 0.5799, 0.2682], ["O", "4e", 0.4137, 0.2091, 0.7413]], "relaxed_in": "r²SCAN", "starting_structure": "a measured one from the Crystallography Open Database"}, "ground_state": {"method": "r²SCAN", "program": "dft", "energy_above_hull_meV_per_atom": 0, "magnetic_order": "none"}, "notes_on_the_results": {"notes": ["Holes, whose edge lies at Γ: 1.44 mₑ along c, 140 normal to the bc plane and 170 along b, with a harmonic mean of 4.23. Their density-of-states mass, with all bands and valleys, is 11.9 mₑ. At the edge's own wavevector, the next band lies 0.02 eV lower. Among the states within 0.1 eV of the edge, that vertical distance falls to zero."]}, "run_times": {"this_property": ["r²SCAN single point with band energies, 6 runs (76 atoms, 18 k-points): from 18 s (bands at 1 k-point) to 2.0 min (bands at 320 k-points) on 16 vCPUs, summing to 7.8 min.", "BoltzTraP2, band interpolation and Boltzmann transport (76 atoms, 11 bands, 443 irreducible k-points): 3 s on 4 vCPUs (AMD EPYC).", "Together these used 2.1 vCPU-hours."]}}